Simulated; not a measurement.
{"formula": "NaGdGe2O6", "space_group": "C2/c", "property": "altermagnetism and spin splitting", "method": {"name": "r²SCAN", "program": "dft", "known_error": "Its classing of a given order agreed with a second analysis for all 137 antiferromagnets in our tests, so it is as sure as the calculated order and structure."}, "notes": ["The remaining notes are on the crystal's structure and ground state.", "The gap in r²SCAN is typically 20 to 30% too narrow, by our tests.", "r²SCAN can choose the wrong magnetic order, or give one to a crystal that really has none."], "structure": {"cell": {"a": 10.56, "b": 9.745, "c": 5.656, "beta": 106.64}, "sites": [["Na", "4e", 0, 0.1829, 0.25], ["Gd", "4e", 0, 0.6116, 0.25], ["Ge", "8f", 0.2085, 0.086, 0.7407], ["O", "8f", 0.1197, 0.4207, 0.1547], ["O", "8f", 0.1375, 0.2435, 0.6558], ["O", "8f", 0.1429, 0.0204, 0.9765]], "relaxed_in": "r²SCAN", "starting_structure": "a calculated one from the Open Quantum Materials Database"}, "values": {"is_altermagnet": false, "largest_spin_moment_within_a_sphere_μB": 6.82}, "ground_state": {"method": "r²SCAN", "program": "dft", "energy_above_hull_meV_per_atom": 20, "magnetic_order": "antiferromagnetic"}, "notes_on_the_results": {"notes": ["In the calculated order, spins are opposed in all of the Gd–Gd pairs at 3.57 Å. The real crystal's pattern can be another.", "It isn't an altermagnet, since an inversion takes one spin's atoms to the other's, which makes the two spins' bands the same at every k-point. None of the orders that were searched is one."]}}